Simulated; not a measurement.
{"formula": "Y3O4Br", "space_group": "Cmcm", "property": "point defect", "of": {"defect": "interstitial Y"}, "method": {"name": "r²SCAN supercell at one k-point, searched from several starting structures in PBEsol, relaxed in VASP, given its energies by single points in our DFT code, corrected for its size, and set against HSE06's band edges", "program": "VASP 6.6.1 for the supercells' structures, with our DFT code for their energies, our DFT code for the band edges and the permittivity, and pydefect 0.10.1 for the correction", "known_error": "This sort of defect wasn't checked systematically, but donors' levels deeper than 0.1 eV were 0.4 eV from measured ones on average, and anion vacancies' 0.6 eV; formation energies were 0.5 eV off for Schottky and Frenkel pairs, nearly all in halides, and a like calculation of neutral oxygen vacancies was 0.8 eV off. All those tests but the oxygen vacancies' had VASP's energies for the supercells, and not our DFT code's. The cells weren't relaxed again in our DFT code, which would usually change the energies only slightly. A capture's relaxation and emission peak are more sensitive to that."}, "notes": ["Charges from +3 to −1 were calculated, in a supercell of 80 atoms whose images lie 11.6 Å apart. There, at one mean-value k-point, away from Γ, VASP relaxed 17 defect structures with PBEsol, and then, with r²SCAN, the best at each charge that the defect held. A relaxation stops, often at its first step in the second functional, once it is predicted to gain under 4 meV more in the first or 8 meV in the second, and that gain is counted. One that runs out of steps may have up to 50 meV left. The size correction (after Kumagai and Oba) uses a static permittivity of 9.4 to 15.0 by axis.", "The remaining notes are on the crystal's structure and ground state.", "The gap in r²SCAN is typically 20 to 30% too narrow, by our tests."], "structure": {"cell": {"a": 4.064, "b": 11.721, "c": 11.616}, "sites": [["Y", "4c", 0, 0.3819, 0.25], ["Y", "8f", 0, 0.3141, 0.603], ["O", "4c", 0, 0.5666, 0.25], ["O", "4c", 0, 0.809, 0.25], ["O", "8f", 0, 0.27, 0.0896], ["Br", "4a", 0, 0, 0]], "relaxed_in": "r²SCAN", "starting_structure": "a calculated one from the Materials Project"}, "values": {"host_band_gap_eV": 5.77, "stable_charges": [3, 2, 1, 0], "transition_levels": [{"charges": "+3/+2", "above_valence_band_eV": 4.31, "below_conduction_band_eV": 1.46}, {"charges": "+2/+1", "above_valence_band_eV": 4.54, "below_conduction_band_eV": 1.24}, {"charges": "+1/0", "above_valence_band_eV": 5.49, "below_conduction_band_eV": 0.29}], "formation_energy_with_fermi_level_at_valence_band_top_eV": {"+3": -9.24, "+2": -4.92, "+1": -0.39, "0": 5.1, "-1": 11.05}, "formation_energy_with_fermi_level_in_mid_gap_eV": -0.58, "growth_for_these_energies": {"favours_the_defect": "most", "chemical_potentials_from_elements_at_0_K_eV": {"Y": 0.0}, "in_equilibrium_with": ["elemental Y"]}, "opposite_growth": {"chemical_potentials_from_elements_at_0_K_eV": {"Y": -6.48}, "in_equilibrium_with": ["Br₂ gas at 1000 K and 1 bar", "solid Y₂O₃ from the Materials Project", "solid YOBr from the Materials Project"], "adds_to_formation_energy_eV": 6.48}, "unpaired_electrons": {"+3": 0, "+2": 1, "+1": 2, "0": 1}, "capture_of_a_carrier": {"charge_before": 2, "captures": "hole", "zero_phonon_line_eV": 4.31, "relaxation_energy_eV": null, "mean_phonon_energy_meV": null, "huang_rhys_factor": null, "classical_barrier_to_nonradiative_capture_eV": null, "emission_peak_if_radiative_eV": null, "emission_width_at_300_K_eV": null}}, "ground_state": {"method": "r²SCAN", "program": "our DFT code", "energy_above_hull_meV_per_atom": 0, "magnetic_order": "none"}, "notes_on_the_results": {"notes": ["Aligned by the mean electrostatic potential, HSE06's valence-band top lies 0.73 eV below r²SCAN's, and its conduction-band bottom 0.09 eV above r²SCAN's, whose gap is 4.95 eV with the supercell's settings. Unless it is said below, a deep level stays put while those edges move, so its depth changes by that edge's shift.", "The formation energies and levels are from single points in our DFT code with r²SCAN, at the same k-point, on the structures that VASP relaxed: the perfect cell's and the defect's at charges of +3, +2, +1, 0 and −1. The elements' energies are our DFT code's too, as the chemical potentials are. The structures, the spins, the orbitals that decide which states count and the relaxation that follows a capture are VASP's. So are r²SCAN's own gap and band edges above, and the energy by which the perfect crystal traps a carrier, which therefore compares only roughly with the energies here.", "No negative state was found to be stable in the gap (though the crossing (0/−1) lies only 0.17 eV inside the conduction band).", "At a charge of +3, it has 4 O at 2.12 to 2.26 Å and 2 Br at 3.08 Å. At a charge of +2, with one unpaired electron and 53% of the atoms' spin on one Y, it has 6 O at 2.22 to 2.89 Å and 2 Br at 3.14 Å. At a charge of +1, with two unpaired electrons and 54% of the atoms' spin on one Y, it has 6 O at 2.29 to 2.97 Å and 2 Br at 3.12 Å. At a charge of 0, with one unpaired electron and 53% of the atoms' spin on one Y, it has 6 O at 2.35 to 2.89 Å and 2 Br at 3.15 Å.", "At a charge of +2 the defect can capture a hole from the valence-band top, which frees 4.31 eV. The energy that the atoms then give to phonons is too sensitive to the small forces that were left on the initial structure, so it isn't given, and nor is what follows from it. Any error in HSE06's gap passes into these energies. The hole is taken from its band's edge, though by this method it first traps itself in this crystal, by 0.57 eV, which would lower the zero-phonon line by as much.", "Br₂ and O₂ are taken as no richer than at 1000 K and 1 bar, and all else is at 0 K. With the Fermi level less than 3.08 eV above the valence-band top its energy is below zero, so it would form until it had pushed the Fermi level back.", "The size correction reaches 1.7 eV, so the energy at a charge of +3 is less sure. The charge +2 is stable by only 0.11 eV, which is within this method's error, so it may not be stable at all. Each charge's spin was chosen at a k-point that splits degenerate levels, and in PBEsol unless another came close there, so a higher one may be the true one. Only its likeliest places were calculated, so a lower one may have been missed. Only the nearest neighbours are listed, so longer bonds may be left out. Where Y has a partly filled d shell, its levels are less sure, since r²SCAN misplaces such a shell. HSE06 often makes so wide a gap too narrow, by a few tenths of an eV or, in the widest, by over 2 eV, so levels may lie further from one edge or both than is given, and one just inside the true gap may be missed. The edges' error also passes into the formation energies of charged states, and of those with a shallow or localised carrier."]}, "run_times": {"this_property": ["Our DFT code, r²SCAN single point (16 atoms, 40 k-points): 7 s on 4 vCPUs (Intel Xeon 6975P-C).", "Our DFT code, HSE06 single point with band energies (16 atoms, 24 k-points, bands at 1 k-point): 62 s on 16 vCPUs (AMD EPYC).", "Our DFT code, r²SCAN single point with band energies (16 atoms, 96 k-points, bands at 4 k-points): 12 s on 4 vCPUs (AMD EPYC).", "Our DFT code, r²SCAN DFPT Γ-point phonons, permittivity and Born charges with their ground state (16 atoms, 40 k-points, further k-points of its own for the field's response): 46 s on 16 vCPUs (AMD EPYC).", "pydefect, finite-size charge corrections, 22 runs: 2 to 3 s each on 4 vCPUs (AMD EPYC), summing to 63 s.", "Our DFT code, r²SCAN single point, 6 runs (1 k-point): from 14 s (80 atoms) to 86 s (81 atoms, spin-polarised) on 4 vCPUs (Intel Xeon), summing to 5.0 min.", "Its runs, timed or not, include those on the perfect crystal, and any on an element, but not those behind its hull of competing phases."]}}